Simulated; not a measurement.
{"formula": "Ba2SmCu3O6", "space_group": "P4/mmm", "property": "electric field gradients and quadrupole couplings", "method": {"name": "r²SCAN+U (U = 3 eV on Cu)", "program": "our DFT code", "known_error": "In our tests on 74 crystals, none a known magnet or with a U, 83 quadrupole couplings lay typically 10% from the measured ones, but small ones can be far off, and in four salts with nearly degenerate d orbitals Fe's Mössbauer splittings were mostly 1.6 to 3 times too large."}, "notes": ["The gradients are for atoms at rest. Vzz is the tensor's principal value of largest size. A coupling is the size of eQVzz/h, for the isotope's tabulated quadrupole moment Q (Stone, IAEA, INDC(NDS)-0833, 2021). A site's number counts its element's sites in the structure's order.", "The gradients are those of the magnetic state, whose order, uneven filling of the orbitals or slight distortion can give a site a gradient or an asymmetry that the structure's symmetry forbids. Where it makes a site's atoms differ, the largest is given. An NQR line leaves out the hyperfine field of that order, which would split it.", "Any hyperfine field from the 4f moments of Sm is left out.", "The remaining notes are on the crystal's structure and ground state.", "Sm is calculated as trivalent, with its 4f electrons held in the core, so their moment and levels are left out. Its PAW file is pslibrary's, regenerated with an added f projector that was set by agreement with VASP.", "Sm's empty 4f level may really lie below the conduction band, and narrow the gap.", "In our tests on ten oxides and oxychlorides of divalent Cu, the gap in r²SCAN with a U missed measured ones by 0.4 eV on average, and was from 1.0 too narrow to 0.4 too wide.", "r²SCAN+U can choose the wrong magnetic order, or give one to a crystal that really has none."], "caution": "The crystal's structure or ground state is in some doubt; see the notes after the results.", "structure": {"cell": {"a": 3.88, "c": 11.887}, "sites": [["Ba", "2g", 0, 0, 0.3071], ["Sm", "1a", 0, 0, 0], ["Cu", "1d", 0.5, 0.5, 0.5], ["Cu", "2h", 0.5, 0.5, 0.1431], ["O", "2h", 0.5, 0.5, 0.3477], ["O", "4i", 0, 0.5, 0.1252]], "relaxed_in": "r²SCAN+U (U = 3 eV on Cu)", "starting_structure": "a calculated one from the Materials Project"}, "values": {"sites": {"Ba": {"Vzz_1e21_V_per_m2": 14.2, "asymmetry": 0.0, "isotope": "137Ba", "quadrupole_coupling_size_MHz": 81.0, "highest_NQR_line_MHz": 40.5}, "Sm": {"Vzz_1e21_V_per_m2": null}, "Cu1": {"Vzz_1e21_V_per_m2": -12.3, "asymmetry": 0.0, "Vzz_axis": "along c (towards a neighbouring O)", "isotope": "63Cu", "quadrupole_coupling_size_MHz": 65.3, "highest_NQR_line_MHz": 32.6}, "Cu2": {"Vzz_1e21_V_per_m2": -9.54, "asymmetry": 0.0, "Vzz_axis": "along c", "isotope": "63Cu", "quadrupole_coupling_size_MHz": 50.7, "highest_NQR_line_MHz": 25.4}, "O1": {"Vzz_1e21_V_per_m2": 7.54, "asymmetry": 0.0, "isotope": "17O", "quadrupole_coupling_size_MHz": 4.67, "highest_NQR_line_MHz": 1.4}, "O2": {"Vzz_1e21_V_per_m2": 10.1, "asymmetry": 0.3, "isotope": "17O", "quadrupole_coupling_size_MHz": 6.23, "highest_NQR_line_MHz": 1.84}}}, "ground_state": {"method": "r²SCAN+U", "program": "our DFT code", "energy_above_hull_meV_per_atom": 0, "magnetic_order_without_4f_moments": "antiferromagnetic"}, "notes_on_the_results": {"notes": ["In 10²¹ V/m², Vzz comes out as −6.41 (asymmetry 0.00) at Sm. That isn't given as a value, since the 4f electrons are frozen as a round shell, which leaves out their own gradient.", "By Löwdin's projections, Cu1's d orbitals hold 9.64 electrons, and dxy + dx²−y² − (dxz + dyz)/2 − dz² is +0.30, with z along the axis of Vzz; Cu2's d orbitals hold 9.33 electrons, and dxy + dx²−y² − (dxz + dyz)/2 − dz² is −0.55, with z along the axis of Vzz. These counts move charge from anions to cations, so they compare only between sites with like neighbours, and to about 0.03 electron. A positive imbalance makes Vzz more positive, but uneven p orbitals, which aren't counted, often outweigh it.", "The remaining notes are on the crystal's structure and ground state.", "The electrons with a U may settle in several states, and this is the lowest that a search found in this cell."]}, "run_times": {"this_property": ["Our DFT code, r²SCAN+U single point with electric field gradients (24 atoms, 100 k-points, spin-polarised): 36 s on 16 vCPUs (AMD EPYC).", "Our DFT code, r²SCAN+U single point (24 atoms, 100 k-points, spin-polarised): 39 s on 16 vCPUs (AMD EPYC).", "Together these used 20 vCPU-minutes."]}}